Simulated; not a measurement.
{"title": "On CoCl₂(10-14), one Co atom takes 2 OH in exchange for the surface's halide", "sort": "ligand exchange", "process": "A model of a step in thermal atomic layer etching. Materials and reagents are varied systematically, so this pair needn't be a known or workable etch.", "surface": "CoCl₂(10-14). The reacting atom is one of the top Co atoms, chosen for its low coordination. It starts with 5 Cl as neighbours, of which no Cl is terminal.", "notation": "Each energy is that of its equation's right side less the left, so it's negative where energy is released. What isn't in square brackets is a gas.", "series": [{"series": "On chlorides, heavier halides and chlorinated surfaces, a metal atom takes 2 OH in exchange for the surface's halide", "what_changes": "the surface", "here": "CoCl₂(10-14)"}, {"series": "On the (10-14) face of a dichloride of the CdCl₂ type, a metal atom takes 2 OH in exchange for the surface's halide", "what_changes": "the compound", "here": "CoCl₂"}, {"series": "On CoCl₂(10-14), one Co atom takes 2 of an anionic ligand in exchange for the surface's halide", "what_changes": "the ligand", "here": "OH"}, {"series": "On CoCl₂(10-14), one Co atom takes one OH after another", "what_changes": "their number", "here": 2}, {"series": "On chlorides, heavier halides and chlorinated surfaces, a metal atom takes as many OH as its valence", "what_changes": "the surface", "here": "CoCl₂(10-14)"}], "method": {"slab": "The slab was cut from the crystal, at r²SCAN+rVV10's lattice, as a stoichiometric and nonpolar one whose ending the learned potential PET-MAD chose. Both its sides were relaxed in r²SCAN+rVV10 before its lowest atoms were held. Its ions start in high spin, all parallel. The searches for lower electronic states keep that order, and no Hubbard U is used. For this record DFT relaxed all but the 18 held atoms of the slab's 72 (Co₂₄Cl₄₈), in a periodic cell of 12.70 by 12.70 Å at 67° (1.49 nm²) that is 27.5 Å high.", "dft": "Plane-wave PAW DFT in our DFT code, with a cutoff of 570 eV (around which the plane waves fade out), the Γ point alone, Gaussian smearing of 0.02 eV and a dipole correction. Each gas is one molecule in a box, at the same cutoff. Structures were converged on r²SCAN+rVV10's own forces, to 0.03 eV/Å unless a doubt says otherwise, by our optimiser, in which a learned potential only chooses the next point. Each energy is then a single point with a search for lower electronic states, magnetic ones included. The values in HSE06-D3(BJ), rev-vdW-DF2, RPBE and ωB97M-V are such single points on r²SCAN+rVV10's structures, and not those methods' own minima or saddles. RPBE has no dispersion term, so can put a state that dispersion binds, as it does a large adsorbed molecule, far too high.", "search": "Each changed surface was searched with the potential PET-MAD-S 1.6, learned from r²SCAN without spin, with D3(BJ) added, in 192 to 480 relaxations from random starts, short hot dynamics, ligands placed anew and hops of anions. That potential was shown Mg in place of Co, and Zn for the reacting atom. The lowest forms were then annealed and ranked again by a second learned potential, for further starts. Only forms in which every ligand is whole and bonded to the reacting atom, and no other metal atom has moved by over 1.6 Å, were counted. Those counts include a deeper search, from new starts and with more moves of anions, for the surface with 2 OH on its Co atom and 2 Cl fewer and the surface without its Co atom and 2 Cl. The vacancy was also searched without the limit on moves, which gained 0.1 eV at most. Molecules' shapes and spins were searched with the learned potential OrbMol-v2. DFT relaxed the lowest one or few of each, and its own lowest is given. A lower form may exist.", "crystal": "The bulk crystal is CoCl₂ in the space group R-3m, relaxed in r²SCAN+rVV10, with a 7×7×7 mesh of k-points. It starts as a ferromagnet, and its largest moment in μB ends at 2.7 in HSE06-D3(BJ), 2.5 in RPBE, 2.5 in rev-vdW-DF2, 2.6 in r²SCAN+rVV10 and 2.7 in ωB97M-V."}, "known_errors": ["This sort missed our check against the temperatures at which chlorosilanes and TiCl₄ begin to etch fluoride powders, which tests only an order. Over 17 cases, the energy of an atom's whole removal from one flat face in r²SCAN+rVV10 put 28 of 38 like pairs (74%) in the measured order, where the mark was 75% and chance gives 50%. Those cases rest on seven slabs, and no other ligand or sort of surface was tested.", "A search with twice the effort and another seed led DFT to a form of one of the changed surfaces over 0.1 eV lower in 11 of 46 repeated cases (by up to 1.33 eV). Those repeats were made without any deeper search. On halides, slabs with 1.5 to 2.1 times the atoms changed 12 cases' energies by 0.076 eV on average (2.1% of their mean size), and by at most 0.22. VASP, on the same structures and where it found the same total moments, changed 26 cases' energies by 0.035 eV on average (1.3% of their mean size), and by at most 0.18. A finer k-mesh changed 24 cases' energies by 0.007 eV on average (0.2% of their mean size), and by at most 0.08.", "With two or more ligands on the atom, one search alone can miss a far lower form. ", "Molecules and crystals passed our check of the changes between like cases, against measured or tabulated enthalpies, which include the vibrations that these energies lack. r²SCAN+rVV10's mean errors, with their shares of the enthalpies' mean size, were 0.17 eV (5%) for 19 sublimations of halides, 0.10 eV (9%) for 13 gaseous dimers and adducts, 0.31 eV (33%) for 9 gas reactions that each exchange two to four F for Cl (half of it from InF₃ alone) and 0.33 eV (35%) for 4 reactions that form gaseous acetylacetonates. In the first two groups its values mostly lie above the enthalpies. On r²SCAN+rVV10's structures the four shares were 4, 8, 50 and 52% in HSE06-D3(BJ); 11, 10, 39 and 46% in rev-vdW-DF2; 43, 42, 41 and 53% in RPBE; 4, 5, 35 and 24% in ωB97M-V.", "Energies are electronic ones, extrapolated to no smearing, with no zero-point, thermal or entropy terms and no spin–orbit coupling. They hold for this slab and coverage, and the slab's size wasn't varied for this case.", "These are differences between minima. No barrier was calculated, nor any decomposition of the ligands, and each gas is the one written molecule, though some would condense or form larger ones."], "doubts": ["Some of these results are doubtful; see the notes after them."], "values": [{"quantity": "energy to take up the last ligand from its acid", "definition": "[the surface with 1 OH on its Co atom and 1 Cl fewer] + H₂O → [the surface with 2 OH on its Co atom and 2 Cl fewer] + HCl", "eV": {"r²SCAN+rVV10": 0.49, "HSE06-D3(BJ)": 0.58, "rev-vdW-DF2": 0.5, "RPBE": 0.39, "ωB97M-V": 0.44}, "agreement": "The 4 methods with dispersion agree on the sign, and span 0.14 eV, or 29% of r²SCAN+rVV10's value. RPBE, without dispersion, has the same sign as r²SCAN+rVV10."}, {"quantity": "energy for the atom to leave with its ligands", "definition": "[the surface with 2 OH on its Co atom and 2 Cl fewer] → [the surface without its Co atom and 2 Cl] + Co(OH)₂", "eV": {"r²SCAN+rVV10": 3.67, "HSE06-D3(BJ)": 3.8, "rev-vdW-DF2": 2.71, "RPBE": 1.67, "ωB97M-V": 4.08}, "agreement": "The 4 methods with dispersion agree on the sign, and span 1.37 eV, or 37% of r²SCAN+rVV10's value. RPBE, without dispersion, has the same sign as r²SCAN+rVV10."}, {"quantity": "energy for the atom to leave as its plain halide", "definition": "[the starting surface] → [the surface without its Co atom and 2 Cl] + CoCl₂", "eV": {"r²SCAN+rVV10": 2.85, "HSE06-D3(BJ)": 3.03, "rev-vdW-DF2": 2.12, "RPBE": 0.88, "ωB97M-V": 3.11}, "agreement": "The 4 methods with dispersion agree on the sign, and span 0.99 eV, or 35% of r²SCAN+rVV10's value. RPBE, without dispersion, has the same sign as r²SCAN+rVV10."}, {"quantity": "energy of the whole removal from this site", "definition": "[the starting surface] + 2 H₂O → [the surface without its Co atom and 2 Cl] + Co(OH)₂ + 2 HCl", "eV": {"r²SCAN+rVV10": 4.5, "HSE06-D3(BJ)": 4.83, "rev-vdW-DF2": 3.63, "RPBE": 2.46, "ωB97M-V": 4.84}, "agreement": "The 4 methods with dispersion agree on the sign, and span 1.21 eV, or 27% of r²SCAN+rVV10's value. RPBE, without dispersion, has the same sign as r²SCAN+rVV10."}, {"quantity": "energy of the whole removal from the bulk crystal", "definition": "[one Co atom's share of the bulk crystal] + 2 H₂O → Co(OH)₂ + 2 HCl", "eV": {"r²SCAN+rVV10": 3.96, "HSE06-D3(BJ)": 4.15, "rev-vdW-DF2": 3.4, "RPBE": 2.35, "ωB97M-V": 4.11}, "agreement": "The 4 methods with dispersion agree on the sign, and span 0.75 eV, or 19% of r²SCAN+rVV10's value. RPBE, without dispersion, has the same sign as r²SCAN+rVV10."}], "notes": ["With 1 OH, 1 OH lies under the surface, and no way there was calculated. So that state's energy isn't that of binding on top.", "With 2 OH, 1 OH lies under the surface, and no way there was calculated. So that state's energy isn't that of binding on top.", "HSE06-D3(BJ)'s values are less sure, since the program warned of the starting surface, the surface with 1 OH on its Co atom and 1 Cl fewer, the surface with 2 OH on its Co atom and 2 Cl fewer and the surface without its Co atom and 2 Cl (dispersion reference change).", "D3's coefficients for Co switch near these structures, by a step of about 0.05 eV for each such atom, so HSE06-D3(BJ)'s values, and any that build on them, are less sure."], "states": {"about": "All of these are r²SCAN+rVV10's, unless a key names another method. An atom's number is its place in the cell, and a bonded neighbour is any atom within about 1.3 times the sum of the covalent radii. Atoms' moments are Hirshfeld's. A slab's gap and edges are those of the whole thin slab at its k-points, surface states and underside included, so they aren't the material's own. Where a molecule has no bound empty level, its LUMO is a state of its box. The dipole is the whole cell's, and is positive where its positive end is on top. Numbers differ from state to state. Positions are those of the reacting atom, its ligands and their bonded neighbours, or of the atoms around a vacancy, with the vacuum along +z.", "each": [{"state": "the starting surface", "formula": "Co₂₄Cl₄₈", "bonded_neighbours_Å": {"Co15": "Cl63 2.32, Cl62 2.32, Cl44 2.35, Cl60 2.49, Cl45 2.49"}, "bonds_that_tie_it_to_the_surface_Å": {"Co15": [2.32, 2.32, 2.35, 2.49, 2.49]}, "bader_charges_e": {"Co15": 1.21}, "moments_muB": {"cell": 72.0, "Co15": 2.64, "sizes on the other Co": "2.62 to 2.64"}, "gap_eV": {"r²SCAN+rVV10": 1.56, "HSE06-D3(BJ)": 3.9}, "band_edges_from_the_vacuum_eV": {"r²SCAN+rVV10": {"highest_filled": -6.66, "lowest_empty": -5.1}, "HSE06-D3(BJ)": {"highest_filled": -7.62, "lowest_empty": -3.72}}, "dipole_e_Å": 0.01, "positions_Å": "Co15 14.56 9.95 13.64; Cl44 14.70 9.74 11.30; Cl45 14.06 7.51 13.74; Cl60 17.00 9.46 13.74; Cl62 15.25 12.11 14.14; Cl63 12.31 10.15 14.15"}, {"state": "the surface with 1 OH on its Co atom and 1 Cl fewer", "formula": "Co₂₄HOCl₄₇", "other_starts_relaxed_by_dft_lie_higher_by_eV": [0.19, 0.21], "bonded_neighbours_Å": {"Co15": "O72 2.03, Cl62 2.32, Cl61 2.32, Cl59 2.49, Cl44 2.50"}, "bonds_that_tie_it_to_the_surface_Å": {"Co15": [2.32, 2.32, 2.49, 2.5]}, "ligands'_bonds_to_metal_atoms_Å": ["OH: O72–Co7 2.10, O72–Co15 2.03, O72–Co24 2.11"], "rise_from_its_starting_place_Å": -0.23, "bader_charges_e": {"Co15": 1.25, "O72": -1.24, "sum over the ligands": -0.65}, "moments_muB": {"cell": 72.0, "Co15": 2.66, "O72": 0.16, "sizes on the other Co": "2.62 to 2.64"}, "gap_eV": {"r²SCAN+rVV10": 1.37, "HSE06-D3(BJ)": 3.81}, "dipole_e_Å": -0.06}, {"state": "the surface with 2 OH on its Co atom and 2 Cl fewer", "formula": "Co₂₄H₂O₂Cl₄₆", "other_starts_relaxed_by_dft_lie_higher_by_eV": [0.0, 0.04], "bonded_neighbours_Å": {"Co15": "O73 2.02, O71 2.18, Cl60 2.32, Cl61 2.35, Cl44 2.43"}, "bonds_that_tie_it_to_the_surface_Å": {"Co15": [2.32, 2.35, 2.43]}, "ligands'_bonds_to_metal_atoms_Å": ["OH: O71–Co10 2.16, O71–Co15 2.18, O71–Co24 2.01", "OH: O73–Co7 2.08, O73–Co15 2.02, O73–Co24 2.11"], "rise_from_its_starting_place_Å": -0.3, "bader_charges_e": {"Co15": 1.28, "O71": -1.24, "O73": -1.24, "sum over the ligands": -1.3}, "moments_muB": {"cell": 72.0, "Co15": 2.66, "O73": 0.16, "sizes on the other Co": "2.62 to 2.66"}, "gap_eV": {"r²SCAN+rVV10": 1.24, "HSE06-D3(BJ)": 3.78}, "band_edges_from_the_vacuum_eV": {"r²SCAN+rVV10": {"highest_filled": -6.33, "lowest_empty": -5.09}, "HSE06-D3(BJ)": {"highest_filled": -7.51, "lowest_empty": -3.73}}, "dipole_e_Å": 0.02, "positions_Å": "Co7 14.24 7.46 11.30; Co10 17.48 11.73 13.55; Co15 14.64 9.90 13.34; Co24 16.96 9.35 11.30; Cl44 14.19 7.55 13.74; Cl60 15.25 12.01 14.07; Cl61 12.36 10.18 13.88; O71 16.81 9.70 13.27; H72 17.20 9.00 13.82; O73 14.85 9.44 11.38; H74 14.41 10.03 10.74"}, {"state": "H₂O", "formula": "H₂O", "bonded_neighbours_Å": {"H1": "O2 0.96"}, "bader_charges_e": {"H1": 0.57, "O2": -1.14}}, {"state": "HCl", "formula": "HCl", "bonded_neighbours_Å": {"H1": "Cl2 1.28"}, "bader_charges_e": {"H1": 0.29, "Cl2": -0.29}}, {"state": "the surface without its Co atom and 2 Cl", "formula": "Co₂₃Cl₄₆", "other_starts_relaxed_by_dft_lie_higher_by_eV": [0.93], "bonded_neighbours_Å": {"Cl43": "Co7 2.34, Co23 2.34", "Cl59": "Co10 2.22, Co23 2.44", "Cl60": "Co16 2.22, Co7 2.44", "Co23": "Cl43 2.34, Cl53 2.43, Cl59 2.44, Cl56 2.50, Cl50 2.50, Cl48 2.52", "Co7": "Cl43 2.34, Cl53 2.43, Cl60 2.44, Cl45 2.50, Cl32 2.51, Cl30 2.52", "Co10": "Cl59 2.22, Cl58 2.27, Cl57 2.29, Cl56 2.29", "Co16": "Cl60 2.22, Cl61 2.27, Cl47 2.29, Cl45 2.29"}, "moments_muB": {"cell": 69.0, "sizes on the other Co": "2.60 to 2.64"}, "gap_eV": {"r²SCAN+rVV10": 1.39, "HSE06-D3(BJ)": 3.7}, "dipole_e_Å": 0.09, "positions_Å": "Co7 14.15 7.48 11.44; Co10 18.08 11.65 13.58; Co16 11.62 7.37 13.58; Co23 16.99 9.37 11.44; Cl43 14.69 9.75 11.33; Cl59 17.01 9.72 13.85; Cl60 13.81 7.60 13.85"}, {"state": "Co(OH)₂", "formula": "CoH₂O₂", "other_starts_relaxed_by_dft_lie_higher_by_eV": [0.01], "bonded_neighbours_Å": {"Co1": "O2 1.73, O4 1.73"}, "bader_charges_e": {"Co1": 1.16, "O2": -1.17, "O4": -1.17}, "moments_muB": {"molecule": 3.0, "Co1": 2.58, "O2": 0.2, "O4": 0.2}, "homo_lumo_gap_eV": {"r²SCAN+rVV10": 1.78, "HSE06-D3(BJ)": 4.37}, "positions_Å": "Co1 8.03 8.02 8.50; O2 7.37 8.83 9.88; H3 7.44 8.61 10.81; O4 8.68 7.20 7.11; H5 8.59 7.41 6.18"}, {"state": "CoCl₂", "formula": "CoCl₂", "bonded_neighbours_Å": {"Co1": "Cl2 2.06, Cl3 2.06"}, "bader_charges_e": {"Co1": 1.06, "Cl3": -0.53}, "moments_muB": {"molecule": 3.0, "Co1": 2.58, "Cl2": 0.21, "Cl3": 0.21}}]}, "notes_on_the_results": {"doubts": ["The single point of the surface with 2 OH on its Co atom and 2 Cl fewer has a force of 0.21 eV/Å, where the run that made its structure had 0.02."]}, "run_times": ["r²SCAN+rVV10 relaxation in our DFT code, with the learned potential PET-MAD choosing the steps, 11 runs (69 to 74 atoms): 333 to 2,538 s each on 16 vCPUs (AMD EPYC, Intel Xeon).", "r²SCAN+rVV10 single point in our DFT code, with a search for lower electronic states, 11 runs (69 to 74 atoms): 234 to 1,480 s each on 16 vCPUs (AMD EPYC, Intel Xeon, Intel Xeon Platinum 8375C).", "search for low forms with the learned potential PET-MAD and D3(BJ), 7 runs (69 to 74 atoms): 432 to 1,533 s each on 16 vCPUs (AMD EPYC, Intel Xeon).", "search for low forms with the learned potential PET-MAD and D3(BJ) (72 atoms): 906 s on 32 vCPUs (Intel Xeon).", "rev-vdW-DF2 single point in our DFT code, with a search for lower electronic states, 5 runs (69 to 74 atoms): 100 to 895 s each on 16 vCPUs (AMD EPYC, Intel Xeon).", "RPBE single point in our DFT code, with a search for lower electronic states, 5 runs (69 to 74 atoms): 73 to 659 s each on 16 vCPUs (AMD EPYC, Intel Xeon Platinum 8375C).", "HSE06-D3(BJ) single point in our DFT code, with a search for lower electronic states, 4 runs (69 to 74 atoms): 38 to 100 s each on one H100.", "ωB97M-V single point in our DFT code, with a search for lower electronic states, 3 runs (69 to 72 atoms): 124 to 126 s each on one H200.", "anneals by molecular dynamics, and relaxations with a learned potential, and not DFT, 4 runs (69 to 74 atoms): 96 to 116 s each on one shared H100.", "ωB97M-V single point in our DFT code, with a search for lower electronic states, 2 runs (73 to 74 atoms): 181 to 207 s each on one H100.", "search for a molecule's low forms with the learned potential OrbMol-v2, 4 runs (2 to 5 atoms): 8 to 34 s each on 8 vCPUs (AMD EPYC).", "r²SCAN+rVV10 relaxation of a molecule in our DFT code, with the learned potential OrbMol-v2 choosing the steps, 5 runs (2 to 5 atoms): 13 to 1,211 s each on 16 vCPUs (AMD EPYC, Intel Xeon).", "r²SCAN+rVV10 single point of a molecule in our DFT code, with a search for lower electronic states, 5 runs (2 to 5 atoms): 32 to 239 s each on 8 vCPUs (AMD EPYC, AMD EPYC 9755).", "rev-vdW-DF2 single point of a molecule in our DFT code, with a search for lower electronic states, 4 runs (2 to 5 atoms): 18 to 211 s each on 8 vCPUs (AMD EPYC, Intel Xeon).", "RPBE single point of a molecule in our DFT code, with a search for lower electronic states, 4 runs (2 to 5 atoms): 9 to 63 s each on 8 vCPUs (AMD EPYC, AMD EPYC 9755).", "HSE06-D3(BJ) single point of a molecule in our DFT code, with a search for lower electronic states, 2 runs (2 to 3 atoms): 17 to 20 s each on 8 vCPUs (AMD EPYC).", "ωB97M-V single point of a molecule in our DFT code, with a search for lower electronic states, 2 runs (2 to 3 atoms): 60 to 66 s each on 8 vCPUs (AMD EPYC).", "HSE06-D3(BJ) single point of a molecule in our DFT code, with a search for lower electronic states (5 atoms): 26 s on one H100.", "ωB97M-V single point of a molecule in our DFT code, with a search for lower electronic states (5 atoms): 48 s on one H100.", "HSE06-D3(BJ) single point of a molecule in our DFT code, with a search for lower electronic states (3 atoms): 17 s on one H200.", "ωB97M-V single point of a molecule in our DFT code, with a search for lower electronic states (3 atoms): 27 s on one H200.", "HSE06-D3(BJ) single point in our DFT code, with a search for lower electronic states (69 atoms): 52 s on one H200.", "r²SCAN+rVV10 single point of the bulk crystal in our DFT code, with a search for lower electronic states (3 atoms): 8 s on 16 vCPUs (AMD EPYC).", "rev-vdW-DF2 single point of the bulk crystal in our DFT code, with a search for lower electronic states (3 atoms): 6 s on 16 vCPUs (AMD EPYC).", "RPBE single point of the bulk crystal in our DFT code, with a search for lower electronic states (3 atoms): 6 s on 16 vCPUs (AMD EPYC).", "HSE06-D3(BJ) single point of the bulk crystal in our DFT code, with a search for lower electronic states (3 atoms): 100 s on 16 vCPUs (AMD EPYC).", "ωB97M-V single point of the bulk crystal in our DFT code, with a search for lower electronic states (3 atoms): 30 s on one H200."]}